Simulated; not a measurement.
{"formula": "VSb2O5", "space_group": "Pnma", "property": "surface energy and band edges", "of": {"face": "(0 1 0)", "termination": "O, with Sb at 0.81 Å beneath it as cut"}, "method": {"name": "r²SCAN+U (U = 1 eV on V) on a slab", "program": "dft", "known_error": "Magnets with a gap are untested, and on ten faces of other crystals ionisation energies were on average 0.8 eV too low in r²SCAN and 0.4 eV off in HSE06, and up to 1.7 and 1.1 too low. No slab in those tests had a U."}, "notes": ["The slab was started in the crystal's magnetic order, and no other was tried at the face.", "The moments are sizes, for each element's outermost atoms, however deep those lie. Each is within a sphere whose radius is about 0.4 of its atom's shortest bond, so a change in that bond at the face changes the value by that alone.", "The cut breaks 14.9 Sb–O (2.57 Å) bonds per nm², for the two new faces together.", "In the slab's middle, the orbitals that have a U started from the crystal's own filling. Near its faces they went on from a thinner slab's, which had started from that too. The free atoms were slightly shaken. The outer ions' other fillings weren't searched, and one may lie lower.", "The slab is bare and stoichiometric. A learned potential (PET-OMat) chose its cut and starting positions, from which r²SCAN+U relaxed it, with its middle held. A reconstruction may have been missed.", "The values leave out spin–orbit coupling.", "The remaining notes are on the crystal's structure and ground state.", "r²SCAN+U can choose the wrong magnetic order, or give one to a crystal that really has none.", "A U can give moments to a compound with one d electron that really has none, as it does the metal SrVO₃, and VO₂, whose ions really pair."], "values": {"surface_energy_J_per_m2": 0.29, "ionisation_energy_eV": 5.68, "electron_affinity_eV": 3.3, "gap_at_face_eV": 2.38, "tensile_surface_stress_averaged_over_directions_N_per_m": -0.5, "outer_atoms_move_out_from_slab_middle_A": {"O": 0.01}, "moment_within_spheres_of_topmost_atoms_μB": {"V": 0.69}, "their_moment_within_spheres_in_the_crystal_μB": {"V": 0.69}}, "structure": {"cell": {"a": 5.511, "b": 17.935, "c": 4.875}, "sites": [["V", "4c", 0.1723, 0.25, 0.1208], ["Sb", "8d", 0.1777, 0.5891, 0.9678], ["O", "4c", 0.1586, 0.25, 0.7936], ["O", "8d", 0.0763, 0.6787, 0.7426], ["O", "8d", 0.1342, 0.0439, 0.1604]], "relaxed_in": "r²SCAN+U (U = 1 eV on V)", "starting_structure": "a measured one from the Crystallography Open Database", "slab": {"atoms": 128, "thickness_A": 35.9, "surface_cell": {"a": 5.51, "b": 9.75, "gamma": 90.0}}}, "ground_state": {"method": "r²SCAN+U", "program": "dft", "energy_above_hull_meV_per_atom": 15, "magnetic_order": "antiferromagnetic"}, "notes_on_the_results": {"notes": ["A calculation of the band edges in HSE06 failed."]}, "run_times": {"this_property": ["The learned potential PET-OMat, first guess at the structure, which DFT may not use (64 atoms): 14 s on 4 vCPUs (AMD EPYC).", "The learned potential PET-OMat, screening and relaxations of candidate slabs, 5 runs: from 8 s (at most 96 atoms) to 16 min (at most 200 atoms, 10 faces) on 16 vCPUs (Intel Xeon), summing to 27 min.", "r²SCAN+U relaxation in a fixed cell, 8 runs (spin-polarised): from 1.8 min (64 atoms, 6 k-points, cell with vacuum, 7 steps) to 12 min (192 atoms, 3 k-points, cell with vacuum, 8 steps) on 16 vCPUs (AMD EPYC), summing to 39 min.", "r²SCAN+U relaxation in a fixed cell (320 atoms, 3 k-points, spin-polarised, cell with vacuum, 6 steps): 17 min on 32 vCPUs (AMD EPYC).", "r²SCAN+U single point, 10 runs (spin-polarised): from 26 s (64 atoms, 20 k-points) to 8.2 min (192 atoms, 8 k-points, cell with vacuum) on 16 vCPUs (AMD EPYC), summing to 28 min.", "r²SCAN+U single point (320 atoms, 4 k-points, spin-polarised, cell with vacuum): 9.8 min on 32 vCPUs (AMD EPYC).", "r²SCAN+U single point with band energies, 3 runs (spin-polarised): from 24 s (64 atoms, 12 k-points, bands at 1 k-point) to 23 min (192 atoms, 8 k-points, bands at 14 k-points, cell with vacuum) on 16 vCPUs (AMD EPYC), summing to 32 min.", "r²SCAN+U single point with band energies (320 atoms, 4 k-points, bands at 14 k-points, spin-polarised, cell with vacuum): 37 min on 32 vCPUs (AMD EPYC).", "HSE06 single point with band energies (64 atoms, 9 k-points, bands at 3 k-points, spin-polarised): 2.3 min on 32 vCPUs (AMD EPYC).", "HSE06 single point (128 atoms, 3 k-points, spin-polarised, cell with vacuum): 6.1 h on 32 vCPUs (Intel Xeon).", "HSE06 single point, unfinished (64 atoms, 6 k-points, spin-polarised, cell with vacuum): 20 h on 16 vCPUs (AMD EPYC).", "Together these used 584 vCPU-hours.", "These runs were for 3 cuts of its faces together."]}}